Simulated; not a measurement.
{"formula": "UNpNiOs", "space_group": "F-43m", "property": "Mössbauer parameters", "of": {"nucleus": "189Os"}, "method": {"name": "r²SCAN", "program": "dft", "known_error": "These runs use the DFT code's usual PAW data, as the ground state did."}, "notes": ["The parameters are for atoms at rest. Velocities are for the γ ray of 36.2 keV. The coupling is eQVzz, for the ground level's tabulated quadrupole moment Q of +860 mb (Stone, IAEA, INDC(NDS)-0833, 2021).", "The hyperfine field rests on the calculated magnetic order, leaves out its orbital and dipolar parts, which can be as large, and isn't given as a value. It has hardly been tested at this nucleus, and may be several times off.", "The isomer shift is against a source of ¹⁸⁹Ir, from the density at the nucleus by a straight line that is fitted to the measured shifts of 5 sites. So few sites, none of them in an alloy, make the known error itself unsure, and three of them are complex ions, which we calculated in salts of our own choice. We haven't compared this nucleus's calculated couplings with measured ones.", "Spin–orbit coupling is left out, which can move the gradients at and beside U, Np and Os. In our tests it moved some heavy elements' by next to nothing, and Bi's in Bi₂Se₃ by over half.", "The gradients are those of the magnetic state, whose order, uneven filling of the orbitals or slight distortion can give a site a gradient or an asymmetry that the structure's symmetry forbids.", "The remaining notes are on the crystal's structure and ground state.", "A partly filled 5f shell has several states in r²SCAN, and a calculation can end in one that is up to 0.1 eV per atom above the lowest, with another gap and another ranking of the magnetic orders. In our tests, r²SCAN's volumes for metals with moments on uranium, plutonium or americium ran from 6% too small to 15% too large.", "The ground state's moments on uranium and neptunium are the spins alone, without the orbital moments that spin–orbit coupling brings. The real moments on uranium and neptunium, and their order, may be quite different, and in many such metals they vanish.", "DFT can miss strong correlation in the 5f bands of uranium and neptunium, so the real states at the Fermi level may be quite different.", "r²SCAN can give a metal moments that are too large, or that the real one lacks, and can choose the wrong order."], "structure": {"cell": {"a": 6.366}, "sites": [["U", "4a", 0, 0, 0], ["Np", "4c", 0.25, 0.25, 0.25], ["Ni", "4b", 0.5, 0.5, 0.5], ["Os", "4d", 0.75, 0.75, 0.75]], "relaxed_in": "r²SCAN", "starting_structure": "a calculated one from the Open Quantum Materials Database"}, "values": {"sites": {"Os": {"isomer_shift_mm_per_s": -1.07, "quadrupole_coupling_mm_per_s": 0.2, "Vzz_1e21_V_per_m2": 0.28, "asymmetry": 0, "Vzz_axis": "along ⟨111⟩ (along its bonds to Ni and U)", "contact_hyperfine_field_T": null}}}, "ground_state": {"method": "r²SCAN", "program": "dft", "energy_above_hull_meV_per_atom": 0, "magnetic_order": "antiferromagnetic"}, "notes_on_the_results": {"notes": ["At Os the calculation gives a contact hyperfine field of size 7.3 T.", "By Löwdin's projections in the DFT code, Os's d orbitals hold 6.81 electrons, and dxy + dx²−y² − (dxz + dyz)/2 − dz² is 0.00, with z along the axis of Vzz. These counts move charge from anions to cations, so they compare only between sites with like neighbours, and to about 0.03 electron. A positive imbalance makes Vzz more positive, but uneven p orbitals, which aren't counted, often outweigh it.", "The structure's symmetry would allow no gradient at Os, but the magnetic order, or a distortion too slight to be shown, breaks that symmetry."]}, "run_times": {"this_property": ["r²SCAN single point with electric field gradients (8 atoms, 2,916 k-points, spin-polarised): 67 s on 16 vCPUs (Intel Xeon).", "r²SCAN single point with electric field gradients on a coarser k-mesh as a check (8 atoms, 1,372 k-points, spin-polarised): 2.3 min on 4 vCPUs (Intel Xeon).", "r²SCAN single point (8 atoms, 1,728 k-points, spin-polarised): 97 s on 16 vCPUs (Intel Xeon).", "Together these used 53 vCPU-minutes."]}}